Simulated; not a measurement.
{"formula": "EuZn2Sb2", "space_group": "P-3m1", "property": "Bader charges", "method": {"name": "r²SCAN+rVV10, with Bader's analysis of the density", "program": "our DFT code", "known_error": "In our tests on over 100 crystals, our DFT code's and VASP's mean charges of an element differed by 0.01 e in the median, and by about 0.3 e at most, in perchlorates, where our DFT code's match a calculation with all the electrons."}, "notes": ["A Bader charge is not an oxidation state: in a salt it's usually smaller, and in an alloy it also counts how the atoms share the space.", "Our own script averages the atoms' charges, and gives any maximum of the density on a bond between two like atoms of a non-metal or metalloid to those atoms.", "Electrons between the atoms, as in an electride, count as an atom's unless the density has a maximum there.", "The values leave out spin–orbit coupling.", "The remaining notes are on the crystal's structure and ground state.", "r²SCAN can make the volume of a compound of divalent Eu 5% too small."], "caution": "The crystal's structure or ground state is in some doubt; see the notes after the results.", "values": {"mean_charges_e": {"Eu": 1.33, "Zn": 0.35, "Sb": -1.02}, "mean_basin_volumes_Å3": {"Eu": 21.6, "Zn": 17.7, "Sb": 36.2}}, "structure": {"cell": {"a": 4.486, "c": 7.425}, "sites": [["Eu", "1a", 0, 0, 0], ["Zn", "2d", "1/3", "2/3", 0.3622], ["Sb", "2d", "1/3", "2/3", 0.7348]], "relaxed_in": "r²SCAN+rVV10", "starting_structure": "a calculated one from the Materials Project"}, "ground_state": {"method": "r²SCAN+rVV10", "program": "our DFT code", "energy_above_hull_meV_per_atom": 0, "magnetic_order": "ferromagnetic", "kind_of_order_is_decided_in_this_method": false}, "notes_on_the_results": {"notes": ["The remaining notes are on the crystal's structure and ground state.", "Learned potentials relaxed some other structures of this formula and put them higher, and DFT didn't calculate them, so one may still be lower.", "The magnetic order is undecided, since the lowest states are too close to rank with confidence.", "r²SCAN puts europium's filled 4f states too high, which often closes a gap, and then makes its magnetic order unreliable. In that functional the crystal's electrons nearly fill whole bands, so the real one may well be a semiconductor.", "Spin–orbit coupling takes the ground state's density of states at the Fermi level from 0.12 to 0.18 per eV per atom.", "r²SCAN+rVV10 can choose the wrong magnetic order in a metal."]}, "run_times": {"this_property": ["Our DFT code, r²SCAN+rVV10 single point with Bader charges (5 atoms, 900 k-points, spin-polarised): 21 s on 16 vCPUs (AMD EPYC)."]}}